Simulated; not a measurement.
{"formula": "EuS", "space_group": "Fm-3m", "property": "relaxed structure and ground state", "method": {"name": "r²SCANh", "program": "dft", "in_general": "The crystal is relaxed with density functional theory in a plane-wave PAW code, using r²SCANh, a hybrid of r²SCAN with a tenth of exact exchange, with spin. DFT starts from a learned potential's guess (PET-MAD or PET-OMat) where that lies near the starting structure, and from the starting structure too where the guess goes far. A few collinear magnetic orders are tried wherever a moment survives, and the relaxation keeps the starting symmetry unless such an order lowers it. All this is at 0 K, for perfectly ordered crystals, without zero-point energy, spin–orbit coupling, a Hubbard U or long-range dispersion forces. Here r²SCAN relaxes each crystal first and searches its magnetic orders. r²SCANh then relaxes it again on a coarser k-mesh, and its energy is corrected to the usual mesh by the change that r²SCAN shows between the two. That leaves an error of about 2 meV per atom in an insulator, and up to 20 in a metal. Where both functionals give a crystal no moments and a gap of over 0.15 eV, and r²SCAN shows that the coarser mesh displaces its structure, that is corrected in the same way."}, "notes": ["Eu's 4f electrons are in the valence. Functionals often place such levels poorly, and we haven't tested r²SCANh on them.", "r²SCANh began from r²SCAN's result, and ran on a coarser k-mesh. Its energy is corrected to the usual mesh by the change that r²SCAN shows between the two, which in a metal leaves it uncertain by 5 to 20 meV per atom."], "values": {"volume_Å3_per_atom": 26.11, "density_g_per_cm3": 5.85, "formation_energy_eV_per_atom": -2.473, "band_gap_eV": 0.0, "magnetic_order": "ferromagnetic", "net_spin_moment_μB_per_formula_unit": 7.0, "largest_atomic_spin_moment_μB": 6.86}, "structure": {"cell": {"a": 5.933}, "sites": [["Eu", "4a", 0, 0, 0], ["S", "4b", 0.5, 0.5, 0.5]], "relaxed_in": "r²SCANh", "starting_structure": "a measured one from the Crystallography Open Database", "before_relaxation": {"space_group": "Fm-3m", "cell": {"a": 5.969}, "sites": [["Eu", "4a", 0, 0, 0], ["S", "4b", 0.5, 0.5, 0.5]]}}, "measured": ["Measured at an unlisted temperature: a = 5.969 Å (Nowacki, Zeitschrift für Kristallographie, 1938; COD 8104348). Cells that old were often given in kX units, and so may be 0.2% too short. The relaxed volume is 1.8% smaller."], "notes_on_the_results": {"notes": ["Relaxed EuS: space group Fm-3m, 2 atoms in the primitive cell, 26.11 Å³ per atom, 5.85 g/cm³", "Neighbours: Eu has 6 S at 2.97 Å [EuS₆ octahedron]. S has 6 Eu at 2.97 Å.", "Formation energy: −2.473 eV per atom, from distorted bcc Eu (space group Cmme, antiferromagnetic in the lowest state that our search found in r²SCANh) and orthorhombic S₈ (space group Fddd).", "Magnetism: ferromagnetic, with a net moment of 7.00 μB per formula unit (μ₀M = 1.562 T). The pairs that S bridges at over 140° are Eu–S–Eu at 5.93 Å (180°). The moments within atomic spheres, whose radii are about 0.4 of each atom's shortest bond and so grow with it, are Eu 6.86, S −0.07 μB. r²SCAN's lowest order has no gap, so the orders were also searched in r²SCAN with a U, and its best with opposed spins was then relaxed in r²SCANh too. In r²SCANh that lies 11.5 meV per Eu above parallel spins, give or take 40 on these k-meshes, which is too little to rank them. Only one of the two has a gap, so they may differ in the state of their orbitals and not just in the coupling of their spins. In r²SCAN itself, the best order with opposed spins lies 27 meV per Eu above parallel spins.", "r²SCAN had relaxed the crystal to 25.33 Å³ per atom.", "Band gap (r²SCANh): none, so it is a metal. The run keeps the crystal's symmetry, so it would miss a gap that needs orbitals or charges to order."]}, "run_times": {"this_calculation": ["r²SCAN single point, 12 runs (spin-polarised): from 7 s (2 atoms, 1,024 k-points) to 64 s (8 atoms, 432 k-points, light settings) on 4 vCPUs (Intel Xeon), summing to 5.0 min.", "r²SCAN single point, 2 runs (spin-polarised): 32 s (4 atoms, 2,048 k-points) and 39 s (8 atoms, 1,024 k-points) on 16 vCPUs (Intel Xeon).", "r²SCAN relaxation, 2 runs (2 atoms, spin-polarised): 59 s (12×12×12 k-mesh, 5 steps) and 78 s (16×16×16 k-mesh, 4 steps) on 4 vCPUs (Intel Xeon).", "r²SCAN relaxation (4 atoms, 2,048 k-points, spin-polarised, 4 steps): 58 s on 16 vCPUs (Intel Xeon).", "r²SCAN+U single point, 14 runs (spin-polarised): from 2 s (2 atoms, 5×5×5 k-mesh, light settings) to 25 s (8 atoms, 128 k-points, light settings) on 4 vCPUs (Intel Xeon), summing to 2.3 min.", "r²SCAN+U search for the lowest filling of the orbitals, 2 runs (2 atoms, 4×4×4 k-mesh, spin-polarised, light settings): 2 to 13 s each on 4 vCPUs (Intel Xeon).", "r²SCANh single point, 6 runs (spin-polarised): from 48 s (2 atoms, 1,024 k-points) to 5.1 min (4 atoms, 512 k-points) on 16 vCPUs (Intel Xeon), summing to 15 min.", "PBEsol+U single point, 4 runs (spin-polarised): from 1 s (2 atoms, 4×4×4 k-mesh) to 3 s (4 atoms, 32 k-points) on 4 vCPUs (Intel Xeon), summing to 7 s.", "PBEsol+U search for the lowest filling of the orbitals (2 atoms, 4×4×4 k-mesh, spin-polarised, light settings): 2 s on 4 vCPUs (Intel Xeon).", "r²SCANh relaxation, 3 runs (spin-polarised, 4 steps): from 2.5 min (2 atoms, 1,024 k-points) to 28 min (4 atoms, 512 k-points) on 16 vCPUs (Intel Xeon), summing to 39 min.", "Together these used 15 vCPU-hours."]}}